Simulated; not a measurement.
{"material": "amorphous SiO₂/largely crystalline HfO₂ with an oxide layer of 75% Tb and 25% Pr", "family": "dipole layers between amorphous silica and largely crystalline hafnia", "design": {"dopant": "Pr", "codopant": "Tb", "share": 75}, "added_cations_1e14_per_cm2": {"Pr": 1.81, "Tb": 5.44}, "method": "Learned potentials made this structure. NEP89 quenched the two films, and PET-MAD relaxed them, and then, with every mass set to 25 u, melted the middle of the stack at 5000 K, held it at 3200 K for 4.5 ps, cooled it to 1400 K in 9 ps and then to 100 K, and relaxed it. r²SCAN in our DFT code at 500 eV (PAW, Γ point, dipole correction) then relaxed it for up to 12 steps, towards 0.12 eV/Å. Atoms tagged 0 stayed where the potentials put them, and those tagged 2 moved as one body. The undoped stacks' and crystalline oxides' values were calculated beforehand in our DFT code, with the same PAW files. A threshold shift is the vacuum step of a blank, which is the same stack with a layer of HfO₂, less this stack's. The learned potential is poor for open 4f shells, so it melted La in place of Pr, and only the DFT relaxation tells the two apart. There Pr is trivalent, with its 4f electrons held in the core, so their levels are left out of the gap. The learned potential is poor for open 4f shells, so it melted Y in place of Tb, and only the DFT relaxation tells the two apart. There Tb is trivalent, with its 4f electrons held in the core, so their levels are left out of the gap.", "check_against_measurements": "This method missed its check: for six elements, differences between mean shifts were 0.32 V off, where 0.25 was allowed and predicting no change gives 0.44. That supports a large change's direction, and not its size. The other quantities are unchecked. No measured shift was compared for Pr. No measured shift was compared for Tb.", "limits": "There is no silicon channel, gate metal or fixed charge, and the layer was put at the interface by hand. The potentials have no explicit long-range electrostatics. PET-MAD's energies favour large dipoles more than r²SCAN's do, so it probably exaggerates differences between layers. The slab's free faces can set its gap. The melt's height is fixed by an assumed volume for each oxide, which the added thickness mostly repeats.", "note": "This is one small glass. Its step scatters from glass to glass by 0.6 to 1.2 V, depending on the layer, so only the mean of many is a prediction. A state's shares are as our DFT code divides it among the atoms, and another division would give other shares.", "caution": "Some of these results are doubtful; see the notes after them.", "zero_of_the_shifts": "The blank only adds HfO₂ to HfO₂, which should shift nothing, yet its vacuum step lies 0.26 ± 0.05 V from that of the stack with no layer, for an unknown cause. So the zero of these shifts is unsure by about that much, and those from the blank were mostly more negative than the measured ones.", "threshold_shift_of_all_cells_V": {"mean": -0.464, "standard_error": 0.074, "cells": 128, "mean_from_the_stack_with_no_layer": -0.199}, "r2SCAN": {"vacuum_step_hafnia_less_silica_eV": -1.294, "slab_gap_eV": 3.754, "highest_filled_state_shares": {"O": 0.95, "Si": 0.02, "Hf": 0.0, "Pr": 0.0, "Tb": 0.03}, "lowest_empty_state_shares": {"O": 0.4, "Si": 0.0, "Hf": 0.6, "Pr": 0.0, "Tb": 0.0}, "threshold_shift_V": 0.56, "largest_force_left_eV_per_angstrom": 0.085, "dopants": {"Pr": {"effective_coordination_number": 4.55, "oxygen_bond_angstrom": 2.356, "share_of_its_oxygens_on_Si": 0.44, "share_of_its_oxygens_on_Hf": 0.56}, "Tb": {"effective_coordination_number": 4.87, "oxygen_bond_angstrom": 2.248, "share_of_its_oxygens_on_Si": 0.52, "share_of_its_oxygens_on_Hf": 0.38}}, "Si_O_Si_bridges": 41, "oxygens_on_one_Si": 14, "O_O_bonds": 0}, "structure_from_the_learned_potentials": {"cell_angstrom": [10.5, 10.5, 29.0], "elements": "O O Si O O O O O O O Si O O O Si Si O O Si Si O O Si Si O O Si O Si Si O Si Si Si Si Si O Si Si O Si O Si O O O O O Si O O O O O O Si O O O O O O O Si O O Si O O O O O O Hf Hf Hf O O O Hf O O O O O Hf O O O Hf Hf Hf O O O Hf O O O O O Hf O O O O O O O Hf O O O O Hf O Hf O O Hf Hf O O O Hf O O O O O Hf O Hf Hf Hf Hf O Hf O O O Hf O Hf O O O O Pr O Pr O Tb Tb Tb O O O O Tb Tb O Tb O", "tags": "10100010110100101111011010000011100011111111101011110000100000100001011122112221211122111112122221211212212122121111121221112222222111121112222111111111111111111111", "positions_angstrom": [[8.402, 8.882, 9.87], [10.096, 2.97, 5.955], [1.151, 9.511, 11.147], [10.276, 7.886, 8.078], [8.275, 9.634, 7.435], [0.673, 5.413, 7.197], [8.48, 5.343, 10.004], [6.567, 9.819, 5.29], [1.263, 6.118, 9.572], [1.394, 0.196, 12.247], [7.968, 6.648, 6.304], [8.921, 0.776, 16.326], [10.433, 0.871, 7.5], [6.603, 4.826, 8.296], [8.223, 3.938, 18.205], [10.237, 1.318, 5.945], [8.238, 5.293, 12.952], [7.562, 2.661, 12.829], [7.699, 1.723, 11.428], [1.597, 4.918, 10.616], [8.426, 7.992, 5.448], [3.646, 1.305, 10.715], [7.021, 4.237, 12.678], [3.906, 7.888, 7.854], [4.713, 7.259, 12.057], [9.047, 0.356, 5.321], [1.273, 0.52, 8.331], [5.052, 3.951, 6.474], [8.095, 9.594, 5.822], [8.754, 8.41, 8.387], [6.211, 1.463, 10.941], [5.069, 8.067, 10.679], [3.174, 2.406, 9.636], [2.573, 0.771, 5.791], [4.541, 2.48, 6.925], [5.128, 10.182, 5.955], [2.248, 8.391, 11.337], [1.765, 0.068, 13.824], [8.691, 9.266, 11.432], [7.769, 8.498, 12.461], [6.856, 5.483, 9.835], [5.281, 9.607, 11.188], [4.901, 0.683, 11.576], [2.789, 3.903, 10.166], [1.872, 5.426, 12.112], [2.347, 10.496, 7.226], [6.367, 4.595, 11.192], [4.578, 6.407, 7.705], [9.324, 3.955, 9.898], [0.156, 4.098, 10.831], [6.273, 6.995, 10.128], [8.502, 2.688, 10.433], [7.896, 7.128, 7.873], [5.435, 1.147, 6.637], [3.135, 2.264, 6.129], [9.962, 4.317, 6.917], [4.664, 1.001, 13.112], [4.354, 2.448, 8.532], [2.32, 7.533, 7.615], [6.473, 6.124, 5.947], [8.878, 5.3, 6.194], [1.109, 0.936, 5.11], [4.128, 8.292, 9.388], [0.96, 6.769, 8.091], [9.624, 3.639, 8.364], [4.681, 8.892, 6.84], [5.628, 5.337, 7.098], [1.795, 1.918, 8.949], [3.78, 10.468, 5.031], [10.236, 8.862, 11.629], [2.042, 1.593, 14.346], [1.026, 10.044, 9.599], [5.772, 5.656, 21.958], [7.027, 2.154, 23.54], [0.204, 5.55, 19.824], [3.446, 0.465, 18.549], [8.495, 5.658, 22.145], [5.773, 2.155, 21.958], [5.735, 0.405, 23.914], [3.284, 7.576, 18.539], [5.733, 7.411, 23.914], [9.098, 2.571, 18.42], [4.642, 3.947, 20.308], [9.141, 5.311, 18.454], [0.48, 3.907, 23.906], [9.611, 7.406, 22.433], [3.276, 0.409, 16.581], [9.722, 7.392, 20.277], [4.077, 5.656, 18.332], [5.876, 2.25, 19.877], [8.858, 0.332, 18.243], [7.029, 9.153, 23.54], [9.956, 9.002, 18.167], [3.247, 2.157, 22.154], [5.775, 9.151, 21.956], [9.61, 3.906, 22.432], [0.481, 0.406, 23.907], [7.5, 3.837, 16.731], [8.497, 9.155, 22.146], [9.905, 2.969, 14.974], [7.466, 9.225, 18.138], [4.359, 7.409, 22.444], [2.947, 7.899, 16.642], [8.177, 7.404, 23.963], [2.922, 3.906, 23.966], [7.209, 0.717, 19.572], [5.734, 3.909, 23.915], [4.72, 2.151, 18.261], [8.174, 3.906, 23.958], [1.772, 9.155, 23.539], [9.865, 3.826, 20.446], [0.48, 7.406, 23.907], [2.347, 9.424, 19.284], [0.445, 0.991, 17.935], [5.723, 5.789, 19.742], [4.3, 3.895, 16.288], [0.466, 2.271, 19.618], [0.523, 5.65, 21.95], [5.527, 7.37, 15.047], [1.773, 5.654, 23.538], [7.028, 5.656, 23.539], [1.423, 7.081, 19.099], [4.713, 0.407, 20.289], [4.485, 7.42, 20.278], [9.61, 0.407, 22.434], [3.245, 9.159, 22.154], [2.921, 0.407, 23.969], [3.246, 5.658, 22.152], [0.52, 2.154, 21.952], [8.176, 0.405, 23.961], [4.361, 0.407, 22.445], [10.018, 0.368, 20.215], [8.329, 7.375, 18.182], [0.511, 8.977, 19.841], [6.146, 9.273, 19.744], [4.361, 3.909, 22.442], [7.017, 7.453, 20.023], [3.222, 3.658, 18.075], [6.619, 6.259, 17.909], [0.522, 9.152, 21.952], [8.493, 2.156, 22.145], [1.774, 2.156, 23.538], [2.919, 7.406, 23.967], [0.557, 1.672, 15.957], [4.76, 9.185, 18.215], [0.991, 6.647, 14.377], [2.815, 9.339, 14.142], [5.892, 0.87, 15.58], [10.48, 4.824, 13.631], [2.431, 1.98, 19.388], [0.559, 8.197, 15.992], [6.026, 4.559, 13.914], [5.77, 5.373, 16.128], [4.606, 9.295, 15.826], [6.587, 7.003, 13.234], [1.949, 2.938, 16.7], [9.014, 7.208, 16.364], [8.53, 0.382, 11.694], [1.459, 4.246, 19.04], [2.693, 7.3, 13.033], [7.658, 2.088, 15.288], [7.03, 3.951, 19.36], [4.068, 2.002, 15.139], [0.496, 10.296, 14.858]]}, "structure_after_r2SCAN": {"cell_angstrom": [10.5, 10.5, 29.0], "elements": "O O Si O O O O O O O Si O O O Si Si O O Si Si O O Si Si O O Si O Si Si O Si Si Si Si Si O Si Si O Si O Si O O O O O Si O O O O O O Si O O O O O O O Si O O Si O O O O O O Hf Hf Hf O O O Hf O O O O O Hf O O O Hf Hf Hf O O O Hf O O O O O Hf O O O O O O O Hf O O O O Hf O Hf O O Hf Hf O O O Hf O O O O O Hf O Hf Hf Hf Hf O Hf O O O Hf O Hf O O O O Pr O Pr O Tb Tb Tb O O O O Tb Tb O Tb O", "tags": "10100010110100101111011010000011100011111111101011110000100000100001011122112221211122111112122221211212212122121111121221112222222111121112222111111111111111111111", "positions_angstrom": [[8.392, 8.903, 9.858], [10.096, 2.97, 5.955], [1.178, 9.447, 11.067], [10.276, 7.886, 8.078], [8.275, 9.634, 7.435], [0.673, 5.413, 7.197], [8.509, 5.403, 9.961], [6.567, 9.819, 5.29], [1.282, 6.124, 9.565], [1.396, 0.236, 12.036], [7.968, 6.648, 6.304], [8.853, 0.81, 16.024], [10.433, 0.871, 7.5], [6.603, 4.826, 8.296], [8.073, 4.035, 17.919], [10.237, 1.318, 5.945], [8.23, 5.282, 12.829], [7.496, 2.674, 12.724], [7.709, 1.736, 11.341], [1.644, 4.938, 10.609], [8.426, 7.992, 5.448], [3.665, 1.294, 10.685], [6.993, 4.257, 12.564], [3.906, 7.888, 7.854], [4.73, 7.223, 11.958], [9.047, 0.356, 5.321], [1.273, 0.52, 8.331], [5.052, 3.951, 6.474], [8.095, 9.594, 5.822], [8.754, 8.41, 8.387], [6.244, 1.433, 10.816], [5.084, 8.084, 10.634], [3.173, 2.399, 9.628], [2.573, 0.771, 5.791], [4.541, 2.48, 6.925], [5.128, 10.182, 5.955], [2.254, 8.328, 11.342], [1.759, 0.162, 13.608], [8.726, 9.311, 11.403], [7.8, 8.605, 12.473], [6.883, 5.532, 9.784], [5.298, 9.607, 11.179], [4.942, 0.693, 11.514], [2.803, 3.902, 10.139], [1.962, 5.418, 12.101], [2.347, 10.496, 7.226], [6.356, 4.624, 11.091], [4.578, 6.407, 7.705], [9.342, 4.009, 9.885], [0.169, 4.154, 10.834], [6.325, 7.05, 10.086], [8.509, 2.751, 10.407], [7.896, 7.128, 7.873], [5.435, 1.147, 6.637], [3.135, 2.264, 6.129], [9.962, 4.317, 6.917], [4.743, 1.062, 13.044], [4.354, 2.448, 8.532], [2.32, 7.533, 7.615], [6.473, 6.124, 5.947], [8.878, 5.3, 6.194], [1.109, 0.936, 5.11], [4.132, 8.33, 9.367], [0.96, 6.769, 8.091], [9.624, 3.639, 8.364], [4.681, 8.892, 6.84], [5.628, 5.337, 7.098], [1.782, 1.908, 8.97], [3.78, 10.468, 5.031], [10.252, 8.843, 11.574], [1.972, 1.709, 14.088], [1.047, 9.956, 9.518], [5.592, 5.766, 21.614], [6.846, 2.264, 23.196], [0.036, 5.655, 19.488], [3.226, 0.577, 18.251], [8.315, 5.768, 21.801], [5.592, 2.265, 21.614], [5.554, 0.515, 23.57], [3.097, 7.695, 18.19], [5.553, 7.521, 23.57], [8.958, 2.664, 18.077], [4.44, 4.052, 19.944], [8.987, 5.413, 18.12], [0.3, 4.017, 23.562], [9.431, 7.517, 22.089], [3.077, 0.479, 16.294], [9.546, 7.497, 19.935], [3.944, 5.796, 18.011], [5.692, 2.348, 19.533], [8.69, 0.425, 17.945], [6.849, 9.263, 23.196], [9.777, 9.108, 17.847], [3.067, 2.267, 21.81], [5.595, 9.262, 21.612], [9.429, 4.016, 22.088], [0.3, 0.516, 23.563], [7.325, 3.94, 16.466], [8.316, 9.266, 21.802], [9.832, 3.041, 14.772], [7.282, 9.333, 17.832], [4.179, 7.519, 22.1], [2.746, 8.008, 16.314], [7.996, 7.515, 23.619], [2.741, 4.017, 23.622], [7.02, 0.839, 19.238], [5.553, 4.019, 23.571], [4.532, 2.246, 17.912], [7.994, 4.017, 23.614], [1.592, 9.265, 23.196], [9.677, 3.937, 20.101], [0.299, 7.516, 23.563], [2.187, 9.51, 19.001], [0.326, 1.044, 17.688], [5.555, 5.92, 19.431], [4.058, 4.069, 16.017], [0.313, 2.378, 19.315], [0.343, 5.761, 21.606], [5.266, 7.418, 14.764], [1.593, 5.764, 23.194], [6.848, 5.767, 23.195], [1.218, 7.196, 18.713], [4.528, 0.519, 19.954], [4.311, 7.544, 19.945], [9.43, 0.517, 22.09], [3.064, 9.269, 21.81], [2.74, 0.517, 23.625], [3.065, 5.768, 21.808], [0.339, 2.264, 21.608], [7.996, 0.515, 23.617], [4.181, 0.517, 22.101], [9.816, 0.46, 19.9], [8.172, 7.496, 17.899], [0.341, 9.083, 19.508], [5.952, 9.383, 19.419], [4.181, 4.019, 22.099], [6.845, 7.583, 19.735], [3.08, 3.794, 17.839], [6.48, 6.369, 17.65], [0.342, 9.262, 21.608], [8.313, 2.266, 21.802], [1.594, 2.266, 23.194], [2.739, 7.517, 23.623], [0.466, 1.717, 15.709], [4.575, 9.293, 17.893], [0.906, 6.688, 14.248], [2.852, 9.485, 13.914], [5.8, 0.959, 15.51], [10.475, 4.832, 13.429], [2.275, 2.096, 19.146], [0.356, 8.294, 15.72], [5.982, 4.586, 13.775], [5.588, 5.479, 15.9], [4.559, 9.462, 15.545], [6.613, 7.036, 13.123], [1.83, 2.975, 16.493], [8.752, 7.345, 16.054], [8.593, 0.435, 11.617], [1.304, 4.356, 18.752], [2.785, 7.312, 13.117], [7.554, 2.18, 15.073], [6.877, 4.04, 19.07], [3.964, 2.122, 14.999], [0.476, 10.352, 14.608]]}, "notes_on_the_results": {"known_limit": "Where our DFT code holds a lanthanide's 4f shell in the core, it uses pslibrary's PAW files with an added f projector. That projector was set by agreement with VASP, so a repeat in VASP isn't wholly independent. "}, "run_times": ["melt and quench of 2 cells with the learned potential PET-MAD, 64 runs (164 atoms): 2,642 to 5,636 s each on 4 vCPUs (AMD EPYC, Intel Xeon).", "r²SCAN relaxation in our DFT code, 128 runs (164 atoms): 145 to 1,518 s each on 16 vCPUs (AMD EPYC, Intel Xeon).", "HSE06 single point in our DFT code, 4 runs (164 atoms): 459 to 726 s each on 16 vCPUs (AMD EPYC)."]}